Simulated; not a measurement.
{"formula": "Co3Zn22", "space_group": "C2/m", "property": "orbital make-up of the electronic states", "method": {"name": "r²SCAN, with Löwdin's projections of the states", "program": "our DFT code", "known_error": "In our tests on 61 crystals, our DFT code and VASP agreed within 0.05 eV on a centre and 1 point on a share nine times in ten, but another choice of orbitals often changes a share by 10 to 60% of itself, and typically moves a centre by 0.1 eV, or by 0.3 for an early metal's d and 0.7 for a metal's p."}, "notes": ["Our DFT code projects the states on free atoms' orbitals, made orthogonal by Löwdin's method, and our own script averages over energy, so counts and shares are approximate.", "A shell's centre is the mean energy of the middle 80% of its filled states, over all its element's atoms, and its marks are the means around their 10% and 90% points. Its count includes its share of the bonds, so a formally empty shell has one too.", "In our tests against measurement (in arXiv:1505.05245 and arXiv:2007.11150), r²SCAN put the d states of Zn and Cd 1.6 to 3.2 eV too high.", "Energies are from the Fermi level, and states are counted down to −12 eV, or −17 for Zn 3d. A shell may have gaps between its marks, so its centre is a mean and needn't be a level. Weight in a distant band can pull a mark far out, and the centre too.", "Densities of states are of both spins, and are converged to about 5%, except beside narrow peaks and in dips. Those at the Fermi level are averaged over about 0.1 eV, so beside a steep edge they take in its tail.", "The remaining notes are on the crystal's structure and ground state.", "r²SCAN puts the magnetic metals Cr, Fe and Co too low in energy beside many of their compounds, so one that has been made can seem unstable, most of all where that element is among its competing phases."], "caution": "Some of these results are doubtful; see the notes after them.", "values": {"filled_shells": {"Co 3d": {"electrons_per_atom": 8.3, "centre_eV": -1.46, "lower_mark_eV": -3.0, "upper_mark_eV": -0.5}, "Zn 3d": {"electrons_per_atom": 10.0, "centre_eV": -7.73, "lower_mark_eV": -8.4, "upper_mark_eV": -7.1}}, "states_at_the_fermi_level_per_eV_per_atom": 0.35, "mean_states_per_eV_per_atom_in_ranges_from_the_fermi_level": {"−1.5 to 0 eV": 0.55, "−0.3 to 0 eV": 0.41, "0 to 0.3 eV": 0.28, "0 to 1.5 eV": 0.24}, "shares_at_the_fermi_level_percent": {"Co 3d": 43, "Zn 3d": 2, "the rest": 55}, "states_at_the_fermi_level_per_eV_per_atom_of_its_element": {"Co 3d": 1.25, "Zn 3d": 0.007}}, "structure": {"cell": {"a": 13.124, "b": 7.349, "c": 7.546, "beta": 110.76}, "sites": [["Co", "2a", 0, 0, 0], ["Co", "4i", 0.3428, 0, 0.5553], ["Zn", "4h", 0, 0.3254, 0.5], ["Zn", "4i", 0.0223, 0, 0.6764], ["Zn", "4i", 0.1706, 0, 0.2836], ["Zn", "4i", 0.3123, 0, 0.8738], ["Zn", "4i", 0.3528, 0, 0.2275], ["Zn", "8j", 0.0454, 0.2987, 0.1899], ["Zn", "8j", 0.1558, 0.1808, 0.9624], ["Zn", "8j", 0.1918, 0.1911, 0.596]], "relaxed_in": "r²SCAN", "starting_structure": "a guess, made by putting other elements into another crystal's structure, and relaxing or resizing it with learned potentials"}, "ground_state": {"method": "r²SCAN", "program": "our DFT code", "energy_above_hull_meV_per_atom": 3, "magnetic_order": "antiferromagnetic"}, "notes_on_the_results": {"notes": ["Within 1.5 eV of the Fermi level the density of states, per eV and atom and averaged over about 0.1 eV, is highest (0.98) at the lower end of that range. Within 1.5 eV of the Fermi level it is lowest (0.16) at +0.70 eV.", "The rest of the states lies in shells that aren't named, such as most elements' outer s, or in no orbital, as between the atoms. At the Fermi level it is so large that the named shells are a poor description. Most metals' empty p shells aren't projected on, so their neighbours' counts and shares take in part of that weight.", "The remaining notes are on the crystal's structure and ground state.", "Only some starts reach its moments, and DFT often gives such a metal moments that the real one lacks, so this one's may not be real."]}, "run_times": {"this_property": ["Our DFT code, r²SCAN single point with density of states, 3 runs (25 atoms, 1,210-point k-mesh for the density of states, spin-polarised): from 12 min (180 k-points) to 22 min (648 k-points) on 16 vCPUs (AMD EPYC), summing to 47 min."]}}